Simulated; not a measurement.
{"formula": "Co7Al3", "space_group": "C2/m", "property": "magnetic ground state among collinear orders", "method": {"name": "r²SCAN", "program": "dft", "known_error": "On metals of V to Ni other than oxides and halides in our tests, it told rightly whether a magnet has a net moment or is an antiferromagnet in 82 of 96, made strong magnets' net moments 14% too large on average, and gave moments to 13 of 22 that have no magnetic order. Its competing phases and elements may have used one too. Put on one zero, their energies agreed within 0.13 meV per atom in nine of ten, but about one magnetic run in fifty ended in another state."}, "notes": ["The moments are spins alone, and a site's is that within a sphere whose radius is about 0.4 of its atom's shortest bond.", "A label such as Co1 counts that element's sites, in the structure's order.", "Moments that are too large can reverse the polarisation's sign, as they do in iron.", "r²SCAN puts the magnetic metals Cr, Fe and Co too low in energy beside many of their compounds, so one that has been made can seem unstable, most of all where that element is among its competing phases.", "In our tests r²SCAN made most magnetic metals' net moments too large, a few by over half. A weak moment can be several times too large, and even a large one may not be real."], "caution": "Some of these results are doubtful; see the notes after them.", "values": {"magnetic_order": "ferromagnetic", "kind_of_order_is_decided_in_this_method": true, "net_moment_μB_per_formula_unit": 10.59, "magnetisation_T": 1.08, "site_moments_μB": {"Co1": 1.59, "Co2": 1.39, "Co3": 1.41, "Co4": 2.19, "Al1": -0.06, "Al2": -0.05}, "spin_polarisation_at_fermi_level_percent": -37, "list_of_orders": [{"order": "parallel spins", "energy_meV_per_magnetic_atom": 0}, {"order": "spins opposed in none of the Co3–Co4 pairs at 2.42 Å, 1/3 of the Co2–Co4 pairs at 2.45 Å and none of the Co3–Co4 pairs at 2.47 Å", "energy_meV_per_magnetic_atom": 49}, {"order": "spins opposed in none of the Co3–Co4 pairs at 2.42 Å, none of the Co2–Co4 pairs at 2.45 Å and all of the Co3–Co4 pairs at 2.47 Å", "energy_meV_per_magnetic_atom": 64}, {"order": "spins opposed in all of the Co3–Co4 pairs at 2.42 Å, none of the Co2–Co4 pairs at 2.45 Å and none of the Co3–Co4 pairs at 2.47 Å", "energy_meV_per_magnetic_atom": 84}]}, "structure": {"cell": {"a": 12.051, "b": 4.012, "c": 4.911, "beta": 105.77}, "sites": [["Co", "2a", 0, 0, 0], ["Co", "4i", 0.2006, 0, 0.8057], ["Co", "4i", 0.4028, 0, 0.6054], ["Co", "4i", 0.4001, 0, 0.1003], ["Al", "2c", 0, 0, 0.5], ["Al", "4i", 0.2014, 0, 0.3009]], "relaxed_in": "r²SCAN", "starting_structure": "a calculated one from the Alexandria database"}, "ground_state": {"method": "r²SCAN", "program": "dft", "energy_above_hull_meV_per_atom": 34}, "notes_on_the_results": {"notes": ["By their coarse meshes of k-points, the list's energies can be several meV off.", "The polarisation is averaged over about 0.1 eV, and is negative since it favours the minority spin.", "This is the lowest state found from 34 collinear starts. The list's distances and energies, per Co, are from rougher runs with fewer k-points, on the structure relaxed from parallel spins. With the two compared states relaxed and with the full k-points, the best other state lies 45 meV per Co higher. The list leaves out further states, from +84 up."]}}